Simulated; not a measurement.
{"title": "Ge (adatom) + Si (top layer) → Ge (top layer) + Si (adatom), on Si₀.₇₅Ge₀.₂₅(001)-2×1, strained to the lattice of Si (−1.0%), with its path", "sort": "an adatom's exchange into the top layer", "process": "epitaxy on Si₀.₇₅Ge₀.₂₅ from the vapour, or its doping, pretreatment or contamination", "equation": "Ge (adatom) + Si (top layer) → Ge (top layer) + Si (adatom)", "surface": "Si₀.₇₅Ge₀.₂₅(001)-2×1, strained to the lattice of Si (−1.0%): rows of dimers, eight to a cell. It is clean. Before the step it holds one adatom, in the lowest place that was found outside the top layer. The displaced atom ends wherever the lowest path that was found leaves it, which needn't be its own lowest place.", "series": [{"series": "an adatom's exchange into the top layer, as the crystal changes (dopant: Ge; face: (001)-2×1; cover: none; strain: that of growth on Si)", "what_changes": "the crystal", "here": "Si₀.₇₅Ge₀.₂₅"}, {"series": "an adatom's exchange into the top layer, as the dopant changes (crystal: Si₀.₇₅Ge₀.₂₅; face: (001)-2×1; cover: none; strain: that of growth on Si)", "what_changes": "the dopant", "here": "Ge"}], "method": {"slab": "The slab has 7 atomic layers, and was built, before its strain, at the weighted mean of the r²SCAN+rVV10 lattice constants of Si and Ge. Its atoms are in one fixed random arrangement, apart from the site's, and other arrangements would give other values. Its lowest two layers are held, as is the underside's ending of H. The top's reconstruction and cover were chosen, and weren't tested against others. For this record DFT relaxed all but the 64 held atoms of the slab's 145 (Ge₂₈Si₈₅H₃₂), in a periodic cell of 15.37 by 15.37 Å at 90° (2.36 nm²) that is 22.5 Å high.", "dft": "Plane-wave PAW DFT in our DFT code, with a cutoff of 510 eV (around which the plane waves fade out), the single k-point (0.25, 0.25), Gaussian smearing of 0.02 eV and a dipole correction. Structures were converged on r²SCAN+rVV10's own forces, to 0.03 eV/Å unless a doubt says otherwise, by our optimiser, in which a learned potential only chooses the next point. Each energy is then a single point with a search for lower electronic states, magnetic ones included. The values in HSE06-D3(BJ), rev-vdW-DF2 and RPBE are such single points on r²SCAN+rVV10's structures, and not those methods' own minima or saddles. RPBE has no dispersion term, so can put a state that dispersion binds, as it does a large adsorbed molecule, far too high.", "search": "Paths were searched with the potential PET-MAD (PET-MAD-S 1.6, learned from r²SCAN without spin), with D3(BJ) added. It relaxed 32 chains of images to 8 given ends, and found 27 paths, repeats included. 5 of the lowest paths were then tried in DFT. The record gives one that runs downhill from the gas if there is one, and otherwise the lowest, preferring those without side reactions. Each saddle has a negative curvature in DFT, and was followed down on both sides. A lower path, or another reaction altogether, may exist.", "zero_point_terms": "They are harmonic, from the vibrations of 6 atoms at and around the reacting bonds, with all the others held. Each is for r²SCAN+rVV10's own states, and needn't suit a method whose value is between others.", "warnings": "The optimiser's points go through the program's interface for dynamics, which can warn of a trajectory's energy whenever the search jumps to an unrelated structure. A real change of electronic state at a given structure shows against its single point, and is then listed as a doubt."}, "known_errors": ["This sort of step hasn't been checked against measurements. Where 17 of our saddles' energies from the gas were set against experiments, mostly for small molecules on silicon and metals, r²SCAN+rVV10 was off by 0.38 eV on average (70% of their mean size), and too low in 16. On the same structures the error was 0.30 eV (55%) in rev-vdW-DF2, 0.28 eV (51%) in RPBE.", "In 94 random steps of this kind, a second search with two to four times the tries found a path more than 0.1 eV lower, or one with no barrier, in 6, where barriers averaged 1.0 eV. Six slower ones hadn't ended, and neither search can find a mechanism that wasn't among its routes.", "On our structures, mostly of non-metals, VASP's single points repeated 133 of r²SCAN+rVV10's barriers to 0.008 eV on average (1% of their mean size), and 159 reaction energies to 0.012 eV (1%). A finer k-mesh moved such values by under 0.01 eV on average (under 1%), and by 0.17 eV at most.", "Energies are electronic ones, extrapolated to no smearing, with no zero-point, thermal or entropy terms and no spin–orbit coupling. They hold for this slab and coverage, and the slab's size wasn't varied for this case."], "doubts": ["Some of these results are doubtful; see the notes after them."], "reacting_bonds": {"site_and_mechanism": "the Ge adatom takes a top Si atom's place, and pushes it out onto the surface"}, "outcome": "5 saddles were found on the path.", "values": [{"quantity": "barrier", "definition": "The energy of saddle 3 less that of the surface before the step. It's the path's largest rise from a minimum to a later saddle.", "eV": {"r²SCAN+rVV10": 1.27, "HSE06-D3(BJ)": 1.37, "rev-vdW-DF2": 1.19, "RPBE": 1.23}, "agreement": "The slab's 3 methods with dispersion span 0.18 eV, or 14% of r²SCAN+rVV10's value.", "zero_point_term_to_add_eV": {"r²SCAN+rVV10": -0.02}}, {"quantity": "reverse barrier", "definition": "The energy of saddle 3 less that of the path's end. It's the largest such rise on the way back from the path's end.", "eV": {"r²SCAN+rVV10": 1.0, "HSE06-D3(BJ)": 1.1, "rev-vdW-DF2": 0.89, "RPBE": 0.91}, "agreement": "The slab's 3 methods with dispersion span 0.21 eV, or 21% of r²SCAN+rVV10's value.", "zero_point_term_to_add_eV": {"r²SCAN+rVV10": -0.02}}, {"quantity": "reaction energy", "definition": "The energy of the path's end less that of the surface before the step. It's negative where the step releases energy. The product is the minimum in which this path ends, and may not be the lowest.", "eV": {"r²SCAN+rVV10": 0.27, "HSE06-D3(BJ)": 0.27, "rev-vdW-DF2": 0.29, "RPBE": 0.32}, "agreement": "The slab's 3 methods with dispersion agree on the sign, and span 0.02 eV, or 7% of r²SCAN+rVV10's value. RPBE, without dispersion, has the same sign as r²SCAN+rVV10.", "zero_point_term_to_add_eV": {"r²SCAN+rVV10": 0.0}}], "rate_constants": {"about": "log₁₀ of rates in s⁻¹ over one saddle at one site, by harmonic transition-state theory. Each takes its method's energies, and r²SCAN+rVV10's quantum vibrations of the atoms that the zero-point terms cover, with those under 50 cm⁻¹ raised to that. The spread is that of the methods with dispersion. It isn't the whole error, since tunnelling, other paths, anharmonic motion and the other atoms' entropy are left out. None is given where a barrier is too low for the theory, or from a molecule that the method binds by under 3kT. They haven't been checked against measurements, and aren't rates of growth or etching.", "tables": [{"of": "From the surface before the step over saddle 3.", "rates": [{"celsius": 400, "log10_per_second": {"r²SCAN+rVV10": 3.6, "HSE06-D3(BJ)": 2.9, "rev-vdW-DF2": 4.2, "RPBE": 3.9}, "spread_in_decades": 1.3}, {"celsius": 600, "log10_per_second": {"r²SCAN+rVV10": 5.8, "HSE06-D3(BJ)": 5.2, "rev-vdW-DF2": 6.3, "RPBE": 6.0}, "spread_in_decades": 1.1}, {"celsius": 800, "log10_per_second": {"r²SCAN+rVV10": 7.2, "HSE06-D3(BJ)": 6.7, "rev-vdW-DF2": 7.5, "RPBE": 7.3}, "spread_in_decades": 0.8}, {"celsius": 1000, "log10_per_second": {"r²SCAN+rVV10": 8.1, "HSE06-D3(BJ)": 7.7, "rev-vdW-DF2": 8.4, "RPBE": 8.2}, "spread_in_decades": 0.7}]}, {"of": "Backwards from the path's end over saddle 3.", "rates": [{"celsius": 400, "log10_per_second": {"r²SCAN+rVV10": 5.7, "HSE06-D3(BJ)": 4.9, "rev-vdW-DF2": 6.4, "RPBE": 6.3}, "spread_in_decades": 1.5}, {"celsius": 600, "log10_per_second": {"r²SCAN+rVV10": 7.4, "HSE06-D3(BJ)": 6.8, "rev-vdW-DF2": 8.0, "RPBE": 7.9}, "spread_in_decades": 1.2}, {"celsius": 800, "log10_per_second": {"r²SCAN+rVV10": 8.4, "HSE06-D3(BJ)": 8.0, "rev-vdW-DF2": 8.9, "RPBE": 8.9}, "spread_in_decades": 0.9}, {"celsius": 1000, "log10_per_second": {"r²SCAN+rVV10": 9.2, "HSE06-D3(BJ)": 8.8, "rev-vdW-DF2": 9.6, "RPBE": 9.5}, "spread_in_decades": 0.8}]}]}, "notes": ["HSE06-D3(BJ)'s values are less sure, since the program warned of the surface before the step, saddle 1, saddle 2, saddle 3, saddle 4, saddle 5 and the path's end (dispersion reference change)."], "states": {"about": "All of these are r²SCAN+rVV10's, unless a key names another method. An atom's number is its place in the cell, and a bonded neighbour is any atom within about 1.3 times the sum of the covalent radii, which at a saddle can be a mere contact. Energies count from the surface before the step, with any arriving gas far away. An imaginary wavenumber is from DFT's curvature along a direction that the optimiser's model gave, so its size is a lower limit. Bader's charges are left out where their basins were doubtful, and on a slab with covalent bonds between like atoms, where their signs can mislead. Löwdin's are on another scale, and are too positive by the electrons that their orbitals miss, as their mean shows. Atoms' moments are Hirshfeld's. A slab's gap and edges are those of the whole thin slab at its k-points, surface states and underside included, so they aren't the material's own. Those points omit Γ, so they can overstate even the slab's gap, and serve only to compare states. The dipole is the whole cell's, and is positive where its positive end is on top.", "in_order": [{"state": "the surface before the step", "is": "a minimum", "energy_eV": 0.0, "bonded_neighbours_Å": {"Si8": "Si24 2.39, Si20 2.42, Ge145 2.44, Ge7 2.49", "Ge145": "Si8 2.44, Si4 2.46, Si20 2.53"}, "loewdin_charges_e": {"Si8": 0.09, "Ge145": 0.01, "mean of all atoms": 0.04}, "gap_eV": {"r²SCAN+rVV10": 0.59, "HSE06-D3(BJ)": 0.95}, "band_edges_from_the_vacuum_eV": {"r²SCAN+rVV10": {"highest_filled": -5.17, "lowest_empty": -4.58}, "HSE06-D3(BJ)": {"highest_filled": -5.31, "lowest_empty": -4.36}}, "dipole_e_Å": -0.21}, {"state": "the path's start", "is": "a minimum", "energy_eV": 0.0}, {"state": "saddle 1", "is": "a saddle", "energy_eV": 0.6, "imaginary_wavenumber_per_cm": 73, "bonded_neighbours_Å": {"Si8": "Si24 2.34, Si20 2.34, Ge145 2.39, Ge7 2.55", "Ge145": "Si8 2.39, Si4 2.44, Si20 2.78"}, "loewdin_charges_e": {"Si8": 0.12, "Ge145": 0.13, "mean of all atoms": 0.04}, "moments_muB": {"cell": -2.0, "Si3": -0.57, "Ge145": -0.33, "Si4": -0.2}, "gap_eV": {"r²SCAN+rVV10": 0.32, "HSE06-D3(BJ)": 0.61}, "dipole_e_Å": -0.18}, {"state": "intermediate 1", "is": "a minimum", "energy_eV": 0.53, "other_bonds_since_the_reactants": "Ge7–Ge145 formed, and Si20–Ge145 parted"}, {"state": "saddle 2", "is": "a saddle", "energy_eV": 0.59, "imaginary_wavenumber_per_cm": 155, "bonded_neighbours_Å": {"Si8": "Si20 2.32, Si24 2.36, Ge145 2.41, Ge7 2.69", "Ge145": "Si8 2.41, Si4 2.63, Ge7 2.67"}, "loewdin_charges_e": {"Si8": 0.05, "Ge145": 0.13, "mean of all atoms": 0.04}, "moments_muB": {"cell": 0.0, "Si3": -0.37, "Ge7": 0.12}, "gap_eV": {"r²SCAN+rVV10": 0.26, "HSE06-D3(BJ)": 0.44}, "dipole_e_Å": -0.17, "other_bonds_since_the_reactants": "Ge7–Ge145 formed, and Si20–Ge145 parted"}, {"state": "intermediate 2", "is": "a minimum", "energy_eV": 0.48, "other_bonds_since_the_reactants": "Ge7–Ge145 formed, and Si20–Ge145 parted"}, {"state": "saddle 3", "is": "a saddle", "energy_eV": 1.27, "imaginary_wavenumber_per_cm": 144, "bonded_neighbours_Å": {"Si8": "Ge145 2.32, Si24 2.36, Si20 2.41", "Ge145": "Si8 2.32, Si4 2.62, Si20 2.69, Ge7 2.56"}, "loewdin_charges_e": {"Si8": -0.03, "Ge145": 0.1, "mean of all atoms": 0.04}, "moments_muB": {"cell": 0.0, "Ge7": 0.19, "Si4": -0.18, "Si8": 0.18}, "gap_eV": {"r²SCAN+rVV10": 0.26, "HSE06-D3(BJ)": 0.48}, "dipole_e_Å": -0.2, "other_bonds_since_the_reactants": "Ge7–Ge145 formed, and Ge7–Si8 parted"}, {"state": "intermediate 3", "is": "a minimum", "energy_eV": 1.15, "other_bonds_since_the_reactants": "Ge7–Ge145 formed, and Ge7–Si8 parted"}, {"state": "saddle 4", "is": "a saddle", "energy_eV": 1.16, "imaginary_wavenumber_per_cm": 53, "bonded_neighbours_Å": {"Si8": "Ge145 2.31, Si24 2.41, Si20 2.49", "Ge145": "Si8 2.31, Si20 2.64, Si4 2.89, Ge7 2.52"}, "loewdin_charges_e": {"Si8": -0.03, "Ge145": 0.2, "mean of all atoms": 0.04}, "gap_eV": {"r²SCAN+rVV10": 0.63, "HSE06-D3(BJ)": 0.99}, "dipole_e_Å": -0.21, "other_bonds_since_the_reactants": "Ge7–Ge145 formed, and Ge7–Si8 parted"}, {"state": "intermediate 4", "is": "a minimum", "energy_eV": 0.86, "other_bonds_since_the_reactants": "Ge7–Ge145 and Si24–Ge145 formed, and Si4–Ge145 and Ge7–Si8 parted"}, {"state": "saddle 5", "is": "a saddle", "energy_eV": 1.04, "imaginary_wavenumber_per_cm": 111, "bonded_neighbours_Å": {"Si8": "Ge145 2.24, Si20 2.45", "Ge145": "Si8 2.24, Si24 2.52, Si20 2.80, Ge7 2.47"}, "loewdin_charges_e": {"Si8": 0.17, "Ge145": 0.12, "mean of all atoms": 0.04}, "gap_eV": {"r²SCAN+rVV10": 0.75, "HSE06-D3(BJ)": 1.12}, "dipole_e_Å": -0.23, "other_bonds_since_the_reactants": "Ge7–Ge145 and Si24–Ge145 formed, and Si4–Ge145, Ge7–Si8 and Si8–Si24 parted"}, {"state": "the path's end", "is": "a minimum", "energy_eV": 0.27, "bonded_neighbours_Å": {"Si8": "Si4 2.38, Si20 2.41, Ge145 2.41", "Ge145": "Si8 2.41, Si24 2.45, Si20 2.53, Ge7 2.55"}, "loewdin_charges_e": {"Si8": 0.04, "Ge145": 0.02, "mean of all atoms": 0.04}, "gap_eV": {"r²SCAN+rVV10": 0.57, "HSE06-D3(BJ)": 0.93}, "dipole_e_Å": -0.23, "other_bonds_since_the_reactants": "Si4–Si8, Ge7–Ge145 and Si24–Ge145 formed, and Si4–Ge145, Ge7–Si8 and Si8–Si24 parted"}]}, "structures": {"about": "Positions in Å of the reacting groups and the atoms that hold them, with the vacuum along +z. The slab is periodic in its plane, so two bonded atoms may be printed a cell apart. The minima and saddles are r²SCAN+rVV10's.", "the path's start": "Si4 10.82 0.15 15.18; Ge7 8.27 3.84 15.68; Si8 10.70 3.70 15.16; Si20 11.46 1.93 13.69; Si24 11.41 5.70 14.08; Ge145 12.17 1.99 16.11", "saddle 1": "Si4 10.66 0.08 15.05; Ge7 8.36 3.74 15.73; Si8 10.78 3.89 14.95; Si20 11.37 1.97 13.75; Si24 11.46 5.90 13.96; Ge145 10.85 2.05 16.48", "saddle 2": "Si4 10.79 0.23 15.24; Ge7 8.35 3.66 15.53; Si8 11.00 3.76 15.07; Si20 11.43 1.93 13.72; Si24 11.42 5.84 14.02; Ge145 10.25 2.28 16.81", "saddle 3": "Si4 10.75 0.22 15.27; Ge7 7.87 3.57 15.72; Si8 12.02 3.82 15.20; Si20 11.41 1.96 13.78; Si24 11.47 5.79 14.02; Ge145 10.23 2.65 16.10", "saddle 4": "Si4 10.74 0.26 15.27; Ge7 7.72 3.54 15.74; Si8 12.27 3.79 15.22; Si20 11.43 1.96 13.76; Si24 11.48 5.74 14.04; Ge145 10.19 3.03 15.84", "saddle 5": "Si4 10.97 0.02 15.37; Ge7 7.90 3.95 15.69; Si8 12.47 3.25 15.61; Si20 11.47 1.83 13.89; Si24 11.36 5.78 14.00; Ge145 10.35 3.93 15.38", "the path's end": "Si4 10.81 0.14 15.20; Ge7 8.17 3.86 15.70; Si8 12.13 1.93 16.02; Si20 11.49 1.89 13.70; Si24 11.41 5.72 14.07; Ge145 10.68 3.71 15.27"}, "notes_on_the_results": {"doubts": ["The total spin changes between the path's start and saddle 1. The crossing between the spin states wasn't calculated, and may lie higher or slow the step.", "The total spin changes between intermediate 1 and saddle 2. The crossing between the spin states wasn't calculated, and may lie higher or slow the step."]}, "run_times": ["relaxations with the learned potential PET-MAD and D3(BJ), 5 runs (145 atoms): 57 to 438 s each on 8 vCPUs (AMD EPYC, Intel Xeon).", "r²SCAN+rVV10 relaxation in our DFT code, with the learned potential PET-MAD choosing the steps, 10 runs (145 atoms): 51 to 95 s each on 16 vCPUs (AMD EPYC, Intel Xeon).", "r²SCAN+rVV10 single point in our DFT code, with a search for lower electronic states, 30 runs (145 atoms): 130 to 1,074 s each on 16 vCPUs (AMD EPYC, Intel Xeon).", "search for the step's paths with the learned potential PET-MAD and D3(BJ) (145 atoms): 4,235 s on 16 vCPUs (Intel Xeon).", "r²SCAN+rVV10 search for saddles and their ends in our DFT code, with the learned potential PET-MAD choosing the steps, 2 runs (145 atoms): 4,845 to 32,596 s each on 16 vCPUs (AMD EPYC).", "rev-vdW-DF2 single point in our DFT code, with a search for lower electronic states (145 atoms): 163 s on 16 vCPUs (Intel Xeon).", "RPBE single point in our DFT code, with a search for lower electronic states (145 atoms): 91 s on 16 vCPUs (AMD EPYC).", "HSE06-D3(BJ) single point in our DFT code, with a search for lower electronic states (145 atoms): 30 s on one H200.", "rev-vdW-DF2 single points on 6 structures in our DFT code, with a search for lower electronic states (145 atoms): 1,346 s on 16 vCPUs (AMD EPYC).", "RPBE single points on 6 structures in our DFT code, with a search for lower electronic states (145 atoms): 1,103 s on 16 vCPUs (AMD EPYC).", "HSE06-D3(BJ) single points on 6 structures in our DFT code, with a search for lower electronic states (145 atoms): 156 s on one H200.", "r²SCAN+rVV10 force constants by finite differences in our DFT code, 7 runs (145 atoms): 568 to 3,399 s each on 16 vCPUs (AMD EPYC, Intel Xeon)."]}